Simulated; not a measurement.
{"material": "amorphous Si₅₉B₂₃Al₁₃Zr₅ oxynitride with 58% N", "family": "silicate glasses and oxynitrides", "design": {"base": "Si", "second": "Al", "second_percent": 13, "third": "Zr", "third_percent": 5, "fourth": "B", "fourth_percent": 23, "nitrogen": 58}, "nominal_atomic_percent": {"Al": 5.39, "B": 9.54, "N": 33.94, "O": 24.58, "Si": 24.47, "Zr": 2.07}, "method": "One cell of this glass, which learned potentials quenched from the melt and DFT then relaxed. One cell's values scatter about the glass's. Springs kept the hot anions from pairing. So fast a quench leaves more disorder than a real glass has, and the composition may really crystallise or unmix. VASP then calculated the cells in r²SCAN+rVV10 at one k-point, without spin. A cell counts as relaxed if no force is over 0.15 eV/Å. A learned potential proposes how the ions follow a strain or a field, and directions in which it slides are pinned. That can leave one cell's modulus a fifth too high. The moduli are Voigt's averages, an upper bound. Neighbours are counted within 1.32 times the cation's usual distance to its three nearest anions, and their means are over the cations. The mean bond length averages each kind of bond's median. The formation energy is from the elements' crystals and molecules, whose runs had their own cutoff and k-meshes, with no correction. The electrons' responses are plain r²SCAN's. The spectrum is of independent electrons on a finer mesh, with the empty bands raised by HSE06's shift. Tauc's line is fitted where α is 30,000 to 200,000 per cm, and no gap is given where it ends well below the cells' lowest transitions. The index is at 633 nm, from ε∞ in a finite field, with that spectrum's dispersion.", "check_against_measurements": {"summary": "Against measurements on dense films and bulk glasses of oxides and oxynitrides, this method's mean error, and its root-mean-square error in a change, were: density 1% low and 5% (45 cases); Young's modulus 18% low and 21% (29 cases); index 1% high and 3% (34 cases); dielectric constant κ 3% low and 37% (76 cases); Tauc gap 13% low and 23% (31 cases, and 1 with no value). Over amorphous materials of all sorts, they were 1% high and 2% for 50 bond lengths, and 1% high and 13% for 53 coordination numbers. No formation energy or thermal conductivity was compared.", "properties": {"density": {"bar": "met", "least_change_taken_as_resolved": "12%"}, "Young's modulus": {"bar": "missed, with an error in a change of 21% (23% among films), against a bar of 11% and 64% for predicting no change", "least_change_taken_as_resolved": "26%"}, "refractive index": {"bar": "missed, with an error in a change of 4.1% among films, against a bar of 3.5% and 19% for predicting no change", "least_change_taken_as_resolved": "7%"}, "dielectric constant κ": {"bar": "missed, with an error in a change of 37% (45% among films), against a bar of 15% and 90% for predicting no change", "least_change_taken_as_resolved": "57%"}, "Tauc gap": {"bar": "missed, with an error in a change of 23%, against a bar of 9% and 39% for predicting no change", "least_change_taken_as_resolved": "26%"}, "mean bond length": {"bar": "missed, with an error in a change of 2.7% among films, against a bar of 2% and 22% for predicting no change", "least_change_taken_as_resolved": "4%"}, "mean coordination number": {"bar": "missed, with an error in a change of 13% (15% among films), against a bar of 10% and 69% for predicting no change", "least_change_taken_as_resolved": "17%"}}}, "caution": "Some of these results are doubtful; see the notes after them.", "atoms_in_the_cell": {"Al": 6, "B": 10, "N": 34, "O": 25, "Si": 24, "Zr": 2}, "density_g_per_cm3": 2.639, "youngs_modulus_gpa": 130.546, "mean_coordination": 3.81, "mean_bond_length_angstrom": 1.702, "formation_energy_ev_per_atom": -1.778, "static_dielectric_constant": 6.447, "refractive_index": 1.802, "tauc_gap_ev": 3.651, "bulk_modulus_gpa": 96.269, "shear_modulus_gpa": 51.235, "electronic_dielectric_constant": 3.163, "hse06_gap_between_levels_at_gamma_ev": 3.919, "failures": [], "structure_from_the_learned_potential": {"cubic_cell_side_angstrom": 10.813, "positions_angstrom": {"Al": [[0.811, 7.549, 4.934], [8.729, 7.688, 8.744], [10.143, 4.299, 0.935], [5.403, 6.114, 3.654], [0.958, 8.234, 9.214], [6.514, 1.486, 5.737]], "B": [[1.28, 3.709, 2.137], [10.682, 5.645, 9.324], [2.688, 9.568, 0.147], [0.434, 9.739, 6.868], [9.461, 1.813, 10.131], [2.87, 7.455, 7.404], [1.305, 9.407, 3.111], [1.297, 1.064, 3.964], [7.566, 6.003, 1.647], [3.941, 1.274, 4.093]], "N": [[6.932, 5.625, 2.89], [7.781, 5.692, 6.093], [2.219, 8.385, 10.615], [1.403, 0.059, 2.946], [1.942, 3.174, 1.151], [1.18, 10.132, 8.188], [3.084, 5.483, 10.73], [8.529, 4.931, 1.345], [4.633, 7.768, 4.274], [0.443, 4.968, 10.438], [3.769, 0.678, 8.361], [3.758, 3.079, 6.757], [2.734, 2.985, 9.591], [10.197, 2.026, 8.83], [7.205, 7.111, 0.742], [2.202, 7.068, 8.569], [2.652, 8.915, 2.731], [3.544, 8.819, 7.117], [4.559, 4.86, 4.813], [1.758, 4.261, 5.268], [3.088, 10.75, 0.575], [3.323, 6.608, 6.397], [4.237, 6.317, 2.196], [7.219, 6.637, 8.828], [8.236, 1.111, 10.241], [2.557, 1.643, 4.502], [10.367, 0.01, 6.552], [1.582, 1.956, 7.167], [5.511, 1.947, 10.066], [2.092, 6.446, 4.051], [8.63, 9.046, 9.966], [0.306, 4.375, 2.763], [0.291, 8.598, 3.593], [10.462, 6.135, 5.136]], "O": [[10.229, 4.955, 8.244], [5.039, 1.269, 4.84], [8.592, 7.877, 4.485], [0.082, 1.485, 4.501], [8.544, 3.827, 4.151], [6.228, 1.27, 7.397], [0.808, 8.582, 6.338], [5.931, 7.548, 6.635], [4.506, 3.595, 1.441], [7.14, 2.82, 2.083], [9.082, 3.338, 6.679], [8.175, 1.257, 5.354], [10.398, 7.059, 9.346], [6.221, 10.284, 9.22], [9.085, 8.523, 1.955], [9.105, 7.761, 7.044], [9.18, 10.356, 3.908], [6.527, 3.326, 5.772], [9.683, 2.674, 0.376], [8.115, 3.736, 9.187], [5.766, 5.143, 10.81], [4.058, 0.811, 2.759], [4.776, 7.377, 9.948], [5.553, 5.012, 7.452], [7.071, 9.9, 0.867]], "Si": [[3.011, 2.289, 8.114], [6.25, 6.613, 10.212], [5.521, 0.859, 8.748], [2.308, 2.744, 5.8], [0.677, 5.149, 4.238], [7.558, 10.397, 10.166], [4.393, 5.153, 0.995], [3.008, 5.459, 5.196], [4.506, 7.817, 5.939], [1.96, 4.203, 10.524], [2.918, 10.168, 7.838], [8.035, 8.578, 0.75], [8.052, 4.069, 5.669], [3.349, 7.41, 3.146], [0.279, 1.042, 7.767], [6.639, 6.225, 7.3], [5.055, 4.066, 6.226], [9.444, 8.832, 3.486], [9.405, 3.522, 8.26], [9.003, 6.854, 5.702], [2.949, 10.54, 2.273], [3.175, 6.996, 9.98], [9.59, 0.593, 5.053], [7.774, 4.147, 2.737]], "Zr": [[7.226, 2.914, 0.036], [3.819, 2.053, 0.389]]}}, "structure_relaxed_by_dft": {"cubic_cell_side_angstrom": 10.802, "positions_angstrom": {"Al": [[0.804, 7.542, 4.902], [8.722, 7.683, 8.75], [10.14, 4.3, 0.963], [5.38, 6.099, 3.657], [0.936, 8.234, 9.247], [6.507, 1.497, 5.722]], "B": [[1.298, 3.666, 2.16], [10.699, 5.637, 9.328], [2.714, 9.539, 0.144], [0.418, 9.714, 6.841], [9.453, 1.813, 10.132], [2.825, 7.422, 7.398], [1.289, 9.415, 3.097], [1.293, 1.089, 3.942], [7.545, 6.012, 1.65], [3.934, 1.304, 4.077]], "N": [[6.91, 5.621, 2.893], [7.782, 5.685, 6.09], [2.215, 8.359, 10.628], [1.4, 0.08, 2.928], [1.954, 3.148, 1.159], [1.159, 10.1, 8.191], [3.09, 5.459, 10.712], [8.521, 4.948, 1.347], [4.601, 7.737, 4.284], [0.452, 4.95, 10.443], [3.777, 0.672, 8.345], [3.745, 3.083, 6.751], [2.748, 2.95, 9.603], [10.206, 2.02, 8.833], [7.172, 7.111, 0.741], [2.159, 7.053, 8.563], [2.653, 8.915, 2.73], [3.504, 8.798, 7.096], [4.544, 4.846, 4.806], [1.735, 4.252, 5.256], [3.114, 10.726, 0.567], [3.315, 6.57, 6.414], [4.228, 6.318, 2.184], [7.216, 6.629, 8.822], [8.228, 1.116, 10.226], [2.553, 1.664, 4.48], [10.347, 0.004, 6.535], [1.59, 1.928, 7.164], [5.519, 1.958, 10.059], [2.08, 6.43, 4.034], [8.62, 9.048, 9.967], [0.293, 4.334, 2.749], [0.283, 8.588, 3.559], [10.435, 6.133, 5.105]], "O": [[10.29, 4.948, 8.222], [5.032, 1.289, 4.827], [8.583, 7.902, 4.499], [0.086, 1.507, 4.507], [8.56, 3.844, 4.148], [6.221, 1.293, 7.385], [0.825, 8.58, 6.286], [5.919, 7.531, 6.634], [4.521, 3.596, 1.478], [7.147, 2.827, 2.08], [9.113, 3.338, 6.665], [8.168, 1.276, 5.35], [10.373, 7.05, 9.374], [6.212, 10.273, 9.197], [9.046, 8.516, 1.956], [9.11, 7.754, 7.051], [9.186, 10.377, 3.877], [6.534, 3.331, 5.76], [9.66, 2.684, 0.391], [8.149, 3.75, 9.168], [5.768, 5.124, 10.793], [4.051, 0.834, 2.738], [4.758, 7.355, 9.908], [5.559, 4.991, 7.447], [7.035, 9.904, 0.86]], "Si": [[3.02, 2.278, 8.113], [6.233, 6.605, 10.194], [5.521, 0.867, 8.739], [2.294, 2.74, 5.799], [0.659, 5.136, 4.221], [7.546, 10.402, 10.151], [4.393, 5.144, 0.995], [2.993, 5.448, 5.196], [4.482, 7.793, 5.953], [1.967, 4.172, 10.519], [2.914, 10.151, 7.838], [8.0, 8.58, 0.748], [8.063, 4.062, 5.669], [3.338, 7.402, 3.134], [0.278, 1.021, 7.764], [6.638, 6.213, 7.296], [5.051, 4.056, 6.216], [9.428, 8.842, 3.476], [9.447, 3.524, 8.249], [8.996, 6.857, 5.7], [2.945, 10.534, 2.261], [3.155, 6.972, 9.964], [9.582, 0.609, 5.044], [7.775, 4.156, 2.74]], "Zr": [[7.247, 2.948, 0.033], [3.85, 2.047, 0.434]]}}, "notes_on_the_results": {"known_limit": "Over the 6 cells of amorphous Si₅₉B₂₃Al₁₃Zr₅ oxynitride with 58% N, 4 of the 57 B atoms have only two neighbours. The learned potential's fast quench often leaves such atoms, so boron's coordination here, and the properties that depend on it, needn't be a real glass's."}, "run_times": ["melt and quench on the learned potential PET-MAD-S 1.6 (with VASP's single points, to correct its pressure), 6 runs (99 to 101 atoms): 6,514 to 7,002 s each on 4 vCPUs (AMD EPYC).", "r²SCAN+rVV10 relaxation in VASP, 6 runs (99 to 101 atoms): 324 to 497 s each on 16 vCPUs (AMD EPYC, Intel Xeon).", "r²SCAN response to a field in VASP, 4 runs (99 to 101 atoms): 1,039 to 1,261 s each on 16 vCPUs (AMD EPYC).", "r²SCAN+rVV10 force constants in VASP, 4 runs (99 to 101 atoms): 372 to 557 s each on 16 vCPUs (AMD EPYC, Intel Xeon).", "r²SCAN+rVV10 elastic constants in VASP, 6 runs (99 to 101 atoms): 569 to 746 s each on 16 vCPUs (AMD EPYC, Intel Xeon).", "HSE06 levels in VASP, 4 runs (99 to 101 atoms): 122 to 189 s each on 16 vCPUs (AMD EPYC).", "r²SCAN optical spectrum in VASP, 4 runs (99 to 101 atoms): 496 to 558 s each on 16 vCPUs (AMD EPYC)."]}